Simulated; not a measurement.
{"formula": "CsVO3", "space_group": "Pbcm", "property": "the gap in a hybrid whose share of exact exchange follows the crystal's screening", "method": {"name": "a dielectric-dependent hybrid, starting from the crystal as relaxed in r²SCAN", "program": "dft", "run_in": "DD-r²SCANH with spin–orbit coupling", "in_general": "DD-r²SCANH is r²SCAN with a share 1/ε∞ of exact exchange at every range. Elements beyond Ni bring spin–orbit coupling, except beside some lanthanides. Zero-point motion, narrowing wide gaps by up to 1 eV, is omitted. Allowing for both, over 39 solids (Riemelmoser et al., 2026, Nat. Commun. 17, 8323) its mean error was 0.1 eV for gaps under 4.5 eV and 0.4 above. HSE06 rivals it only below 2 eV. The DFT code gives the permittivity and the levels, and our own scripts find the band edges among them.", "caveats": ["This hybrid has no fitted number, but its authors chose r²SCAN as its base by agreement with measured band gaps, and this crystal may have been among those compared."]}, "notes": ["The DFT code calculated the crystal as relaxed in r²SCAN, with no atom moved, in the dielectric-dependent hybrid DD-r²SCANH, which here is r²SCAN with 32.4% exact exchange at every range."], "values": {"band_gap_by_DD-r²SCANH_in_eV": 6.44, "excess_of_the_least_direct_gap_over_the_band_gap_by_DD-r²SCANH_in_eV": 0.03, "electronic_permittivity_by_r²SCAN": 3.08}, "structure": {"cell": {"a": 5.458, "b": 12.305, "c": 5.783}, "sites": [["Cs", "4d", 0.0859, 0.0977, 0.25], ["V", "4d", 0.4494, 0.8279, 0.25], ["O", "4c", 0.4588, 0.25, 0], ["O", "4d", 0.1514, 0.8471, 0.25], ["O", "4d", 0.4102, 0.4451, 0.25]], "relaxed_in": "r²SCAN", "starting_structure": "a measured one from the Crystallography Open Database"}, "notes_on_the_results": {"notes": ["That share is the inverse of the electronic permittivity, which by perturbation theory in r²SCAN is 3.08, the mean of the principal values 2.93, 3.07 and 3.25.", "Band gap in DD-r²SCANH, with spin–orbit coupling: 6.44 eV, indirect, from a point near k = (0.5, 0, 0.36) to the zone-boundary point k = (0.5, 0, 0). The least direct gap is 6.47 eV, at the zone-boundary point k = (0.5, 0, 0). Without the coupling the band gap is the same. The change that the coupling makes was found on a coarser k-mesh. Here k is in the reciprocal axes of the conventional cell."]}, "run_times": {"this_calculation": ["r²SCAN DFPT permittivity and Born charges with their ground state (20 atoms, 24 k-points, further k-points of its own for the field's response): 8 s on 16 vCPUs (AMD EPYC).", "r²SCAN-based global hybrid single point with band energies, 2 runs (20 atoms, bands at 7 k-points): 2.0 min (12 k-points) and 2.8 min (18 k-points) on 16 vCPUs (Intel Xeon).", "r²SCAN+SOC single point with band energies (20 atoms, 18 k-points, with a search for the band edges over many further k-points): 21 s on 16 vCPUs (Intel Xeon).", "r²SCAN-based global hybrid+SOC single point with band energies (20 atoms, 12 k-points, bands at 2 k-points): 4.0 min on 32 vCPUs (Intel Xeon).", "Together these used 3.5 vCPU-hours."]}}